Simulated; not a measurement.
{"formula": "C14H20BN", "space_group": "P2_1/m", "property": "orbital make-up of the electronic states", "method": {"name": "r²SCAN+rVV10, with Löwdin's projections of the states", "program": "our DFT code", "known_error": "In our tests on 61 crystals, our DFT code and VASP agreed within 0.05 eV on a centre and 1 point on a share nine times in ten, but another choice of orbitals often changes a share by 10 to 60% of itself, and typically moves a centre by 0.1 eV, or by 0.3 for an early metal's d and 0.7 for a metal's p."}, "notes": ["Our DFT code projects the states on free atoms' orbitals, made orthogonal by Löwdin's method, and our own script averages over energy, so counts and shares are approximate.", "A shell's centre is the mean energy of the middle 80% of its filled states, over all its element's atoms, and its marks are the means around their 10% and 90% points. Its count includes its share of the bonds, so a formally empty shell has one too.", "Energies are from the valence-band top, and states are counted down to −12 eV. A shell may have gaps between its marks, so its centre is a mean and needn't be a level. Weight in a distant band can pull a mark far out, and the centre too.", "The shares of the highest filled and the lowest empty state are means over any states that are degenerate with them. Those within 0.3 eV can differ, since a flatter band nearby can outweigh that state.", "The rest of the states lies in shells that aren't named, such as most elements' outer s, or in no orbital, as between the atoms.", "The remaining notes are on the crystal's structure and ground state.", "In a crystal of molecules, the gap in r²SCAN+rVV10 was typically 35 to 45% narrower than by G₀W₀ in our tests."], "caution": "Some of these results are doubtful; see the notes after them.", "structure": {"cell": {"a": 8.299, "b": 6.69, "c": 10.385, "beta": 104.61}, "sites": [["C", "2e", 0.0133, 0.25, 0.0852], ["C", "2e", 0.0827, 0.25, 0.9773], ["C", "2e", 0.4769, 0.25, 0.3151], ["C", "2e", 0.7462, 0.25, 0.9474], ["C", "2e", 0.8074, 0.25, 0.8353], ["C", "2e", 0.8341, 0.25, 0.4519], ["C", "2e", 0.917, 0.25, 0.3354], ["C", "2e", 0.9785, 0.25, 0.85], ["C", "4f", 0.2744, 0.563, 0.5542], ["C", "4f", 0.3467, 0.5535, 0.8048], ["C", "4f", 0.4168, 0.5615, 0.6813], ["H", "2e", 0.029, 0.25, 0.7634], ["H", "2e", 0.0893, 0.25, 0.1863], ["H", "2e", 0.217, 0.25, 0.994], ["H", "2e", 0.3749, 0.25, 0.2241], ["H", "2e", 0.4201, 0.25, 0.3997], ["H", "2e", 0.614, 0.25, 0.9409], ["H", "2e", 0.7217, 0.25, 0.7377], ["H", "2e", 0.9299, 0.25, 0.547], ["H", "4f", 0.0011, 0.6183, 0.6549], ["H", "4f", 0.198, 0.0716, 0.5505], ["H", "4f", 0.2779, 0.087, 0.8032], ["H", "4f", 0.3265, 0.5577, 0.467], ["H", "4f", 0.4509, 0.5494, 0.8946], ["H", "4f", 0.4944, 0.0706, 0.678], ["B", "2e", 0.7703, 0.25, 0.199], ["N", "2e", 0.8478, 0.25, 0.071]], "relaxed_in": "r²SCAN+rVV10", "starting_structure": "a measured one from the Crystallography Open Database"}, "values": {"filled_shells": {"C 2p": {"electrons_per_atom": 3.0, "centre_eV": -4.47, "lower_mark_eV": -9.1, "upper_mark_eV": -1.5}, "H 1s": {"electrons_per_atom": 0.8, "centre_eV": -5.15, "lower_mark_eV": -10.2, "upper_mark_eV": -1.5}, "B 2p": {"electrons_per_atom": 1.9, "centre_eV": -3.27, "lower_mark_eV": -10.0, "upper_mark_eV": -0.3}, "N 2p": {"electrons_per_atom": 3.3, "centre_eV": -6.19, "lower_mark_eV": -10.8, "upper_mark_eV": -2.7}}, "shares_within_0.3_eV_of_the_valence_band_top_percent": {"C 2p": 59, "H 1s": 21, "B 2p": 17, "N 2p": 1, "the rest": 2}, "shares_within_0.3_eV_of_the_conduction_band_bottom_percent": {"C 2p": 71, "N 2p": 24, "H 1s": 1, "the rest": 5}, "shares_of_the_highest_filled_state_percent": {"C 2p": 61, "H 1s": 20, "B 2p": 17, "N 2p": 1, "the rest": 2}, "shares_of_the_lowest_empty_state_percent": {"C 2p": 74, "N 2p": 20, "the rest": 5}}, "ground_state": {"method": "r²SCAN+rVV10", "program": "our DFT code", "energy_above_hull_meV_per_atom": 148, "magnetic_order": "none"}, "notes_on_the_results": {"notes": ["What a shell has below the lowest energy that is counted, as in the 2s bands of N, O and F, is left out, so its count can be short. That limit may run through a band here, so the marks and centres of H 1s, B 2p and N 2p may depend on it.", "The remaining notes are on the crystal's structure and ground state.", "Its volume ends 5% smaller than in the measured structure from which it began. The calculation leaves out thermal and zero-point expansion."]}, "run_times": {"this_property": ["Our DFT code, r²SCAN+rVV10 single point with density of states (72 atoms, 36 k-points, 378-point k-mesh for the density of states): 2.4 min on 16 vCPUs (Intel Xeon)."]}}